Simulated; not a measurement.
{"step": "Cu(dmap)2* → Cu(CH3N(CH3)CH2CH(CH2)O)(dmap)* + H*", "abbreviations": {"dmap": "1-dimethylamino-2-propoxide, C5H12NO"}, "face": "θ-CuAl₂(001)", "about": "Part of a network of reactions for the thermal atomic layer deposition of CuAl2 on itself. The slab was cut from the crystal at rev-vdW-DF2's lattice (a = 6.044, c = 4.870 Å), and is 7.1 Å thick, with its lowest 55% of atoms held and Al outermost. In rev-vdW-DF2 it had the lowest surface energy of 29 endings of 9 low-index faces that aren't polar, each in its smallest cell, at chemical potentials midway between those of the film's equilibria with its two neighbouring solids. In rev-vdW-DF2's tests of this slab with Cl, CO and an adatom, a finer k-mesh than the energies' moved an energy of adsorption by up to 0.07 eV (5.8%), a wider cell (where the site was the same) by 0.02 eV (1.8%), and more held layers by 0.10 eV (8.0%), where the percentages are of those energies' mean size. The film is taken to be this form of the crystal, though it may grow in another, or be amorphous.", "method": "Plane-wave PAW DFT in our DFT code. rev-vdW-DF2 made the structures and vibrations, from starts that learned potentials proposed, and r²SCAN+rVV10, optB88-vdW and RPBE are single points on those structures. optB88-vdW is close kin to rev-vdW-DF2, so their agreement shows little, and RPBE has no dispersion, so it binds large fragments too weakly. A star marks what is adsorbed. Each fragment is alone in its cell on a clean face, where a film that grows is crowded and rough. Energies are electronic, with no zero-point energy unless they say so. The slab is Al80Cu30, with its lowest 60 atoms held, in a cell of 1.83 nm² by 25 Å, with a dipole correction. Its k-mesh is 2×2 shifted for structures and 3×3 for energies, which are extrapolated from a Gaussian smearing of 0.2 eV. Each energy had a search for lower electronic states. rev-vdW-DF2's also tested for a magnet, and the other methods have spin only where it found one. Wavenumbers are with the slab held still, so by the reduced mass the stretch of a bond to one of its atoms is too low, by up to about half where that atom is much the lighter. Reactants and products are each at their lowest found, and apart, from runs that aren't among those timed here. For a metal complex that any cycle doses, a whole silane, H2, O2, O3 and N2O, that is only among the forms in which it lands from the gas. Free molecules and solids were relaxed in rev-vdW-DF2 too, in cells and meshes of their own, and each method has one cutoff for them and the slab. Atoms count as bonded within 1.22 times the sum of their covalent radii plus 0.1 Å, and hollows of different stacking aren't told apart.", "search": "The learned potential PET-MAD began 18 scans and 40 guesses with the bonds half made, and refined the lowest, which it also tried at 24 other places. Another learned potential climbed from 32 copies of the lowest tops. A second search began from a low pose of Cu(dmap)2* that DFT had relaxed, and DFT also tried pulling that apart. DFT tried 3 of the lowest paths, and a lower one may exist. Moves between sites and conformers are taken to be faster than the step. One calculator jumped between all these structures, which is the likely cause of any warning on its trajectory's energy.", "known_errors": ["Against 15 barriers of small molecules on Ru, Rh, Ir and NiAl, derived from measurements (three are those of functionals that match molecular beams, one of them RPBE), the mean absolute error was 0.41 eV (46% of the mean size) in rev-vdW-DF2, 0.50 (55%) in r²SCAN+rVV10, 0.35 (39%) in optB88-vdW and 0.16 (18%) in RPBE. On average rev-vdW-DF2 put the 7 from the gas 0.56 eV (77%) too low, the 5 splittings on the surface 0.29 eV (31%) too low and the 3 recombinations 0.28 eV (22%) too high. In rev-vdW-DF2, 29 differences between them of over 0.2 eV (0.87 on average) were 58% off, and 86% had the right sign. So rev-vdW-DF2 missed our pass mark (0.2 eV and 25%, with differences under 50% off and 85% right in sign). RPBE met it. Trends between faces are barely tested. No measured case had a halogen, a precursor or a large ligand, or was on Mo or a silicide.", "In all 26 whole reactions that were checked against tabulated enthalpies (of metal halides, carbonyls and RuO₄), all four methods put the way from the gaseous precursor to the film too far uphill, by a mean 1.6 to 1.9 eV a molecule (47% to 57% of the mean size). Their spread doesn't show this error, and how it's shared among the steps is unknown.", "A random 162 steps were searched again on PET-MAD alone, about three times as hard and from another seed. In rev-vdW-DF2 its top was over 0.1 eV lower (about 14% of a typical barrier) in 24, and that much higher in 11. Only 10 of the lower ones were converged saddles that lead to the products, and those were at most 0.5 eV lower.", "As a test of the program alone, VASP made r²SCAN+rVV10 single points on the same structures for 1099 steps of smaller fragments without spin. Its barriers differed from our DFT code's by a mean 0.004 eV (0.6% of their mean size), and by at most 0.03."], "outcome": "The top is a saddle that was converged on DFT's forces, with a negative curvature along its mode. DFT relaxations from its two sides gave the structures before and after it. Those could stop at 0.05 eV/Å, so either may be a shelf and no true minimum.", "top_above_the_reactants_eV": {"rev-vdW-DF2": 1.85, "r²SCAN+rVV10": 1.95, "optB88-vdW": 1.85, "RPBE": 1.78, "range": "0.17 eV, 9% of their mean size (0.10 eV without RPBE)"}, "top_above_the_free_molecule_eV": {"rev-vdW-DF2": -2.99, "r²SCAN+rVV10": -3.1, "optB88-vdW": -3.16, "RPBE": -0.86, "range": "2.30 eV, 91% of their mean size (0.17 eV without RPBE)", "signs": "agree"}, "reaction_energy_eV": {"rev-vdW-DF2": 0.62, "r²SCAN+rVV10": 0.71, "optB88-vdW": 0.53, "RPBE": 0.7, "range": "0.18 eV, 28% of their mean size (0.18 eV without RPBE)", "signs": "agree"}, "rates": {"about": "By transition-state theory, at kT/h over the highest in free energy of the top and the two sides, with no tunnelling, diffusion or count of equivalent paths. Where two fragments meet, a constant is per site, and is to be multiplied by both coverages. The adsorbate's atoms vibrate harmonically on a rigid slab, with imaginary modes and those under 50 cm⁻¹ raised to that, which understates the entropy of what is loosely bound.", "°C": [200, 300, 400], "forward": {"rev-vdW-DF2_zero_point_change_to_the_top_eV": -0.24, "rev-vdW-DF2_prefactor_over_the_top_at_300_°C_per_s": "5.6e+12", "log10_rate_constant_per_s": {"rev-vdW-DF2": [-4.5, -1.4, 0.8], "r²SCAN+rVV10": [-5.6, -2.3, 0.0], "optB88-vdW": [-4.5, -1.4, 0.8], "RPBE": [-3.8, -0.8, 1.3], "range": [1.8, 1.5, 1.3], "range_without_RPBE": [1.1, 0.9, 0.8]}}, "backward": {"rev-vdW-DF2_zero_point_change_to_the_top_eV": -0.09, "rev-vdW-DF2_prefactor_over_the_top_at_300_°C_per_s": "2.4e+13", "log10_rate_constant_per_s": {"rev-vdW-DF2": [1.1, 3.3, 4.9], "r²SCAN+rVV10": [0.9, 3.2, 4.7], "optB88-vdW": [0.1, 2.5, 4.2], "RPBE": [2.7, 4.6, 6.0], "range": [2.6, 2.1, 1.8], "range_without_RPBE": [1.0, 0.8, 0.7]}}, "from_the_gas": {"about": "Of an ideal gas that is trapped at every collision, and then either leaves or takes this step, on 15 sites a nm².", "collisions_per_site_and_s_at_10_Pa": [4900.0, 4500.0, 4100.0], "log10_chance_per_collision": {"rev-vdW-DF2": [0.0, 0.0, 0.0], "r²SCAN+rVV10": [0.0, 0.0, 0.0], "optB88-vdW": [0.0, 0.0, 0.0], "RPBE": [0.0, 0.0, -0.1], "range": [0.0, 0.0, 0.1], "range_without_RPBE": [0.0, 0.0, 0.0]}}}, "in_rev-vdW-DF2": {"apart": {"Cu(dmap)2*": "Cu to 4 Al and 1 Cu; O to 1 Al; N to 1 Al; O to 2 Al", "Cu(CH3N(CH3)CH2CH(CH2)O)(dmap)*": "Cu to 4 Al and 1 Cu; C to 1 Al; O to 1 Al (×2); N to 1 Al", "H*": "H to 1 Al"}, "along_the_path": {"before": {"eV_against_the_top_on_the_structures_mesh": -1.61, "parting_C21–H24_Å": 1.1, "bonded": "Cu to 3 Al; O to 1 Al; N to 1 Al; O to 2 Al"}, "top": {"eV_against_the_top_on_the_structures_mesh": 0.0, "parting_C21–H24_Å": 1.64, "bonded": "Cu to 3 Al; O to 1 Al; N to 1 Al; C to 1 Al (×2); H to 1 Al; O to 2 Al"}, "after": {"eV_against_the_top_on_the_structures_mesh": -1.25, "parting_C21–H24_Å": 3.02, "bonded": "Cu to 3 Al; O to 1 Al; N to 1 Al; C to 1 Al (×2); H to 2 Al; O to 2 Al"}}, "at_the_top": {"bonds_to_the_slab_Å": {"Cu1–Al(s)": [2.42, 2.47, 2.56], "O8–Al(s)": [1.81], "N12–Al(s)": [2.33], "C21–Al(s)": [2.31], "H24–Al(s)": [1.93], "C25–Al(s)": [2.55], "O27–Al(s)": [1.85, 1.9]}, "own_bonds_Å": {"C2–C6": 1.52, "Cu1–O8": 2.2, "C6–O8": 1.42, "C6–C9": 1.54, "C9–N12": 1.49, "N12–C13": 1.48, "N12–C17": 1.48, "C21–C25": 1.53, "C25–O27": 1.45, "C25–C28": 1.52, "Cu1–N31": 2.12, "C28–N31": 1.5, "N31–C32": 1.48, "N31–C36": 1.48}, "bader_charge_e": -3.11, "bader_charges_e": {"Cu1": -0.51, "C2": 0.03, "C6": 0.53, "O8": -1.33, "C9": 0.28, "N12": -1.06, "C13": 0.29, "C17": 0.28, "C21": -0.35, "C25": 0.44, "O27": -1.46, "C28": 0.29, "N31": -0.93, "C32": 0.28, "C36": 0.3}, "work_function_eV": {"clean": 4.06, "with_it": 2.73}, "largest_move_of_a_slab_atom_Å": 0.46, "wavenumbers_cm-1": "1224i 64 68 75 80 89 91 99 116 124 131 151 162 179 187 194 207 208 222 235 244 274 282 295 305 312 322 336 368 377 413 425 437 459 465 482 498 504 573 613 738 813 816 852 864 900 902 939 942 958 980 1000 1002 1006 1045 1052 1074 1080 1084 1087 1104 1143 1148 1157 1160 1196 1210 1211 1251 1264 1283 1285 1306 1312 1341 1346 1356 1380 1387 1389 1403 1405 1414 1419 1423 1428 1428 1431 1436 1440 1443 1447 1450 1455 2818 2840 2859 2875 2877 2881 2891 2892 2940 2942 2965 2973 2979 2986 2991 3001 3006 3021 3023 3025 3026 3029 3050", "structure_Å": "Cu1 0.00 0.00 1.84; C2 -3.10 -1.17 4.23; H3 -2.21 -0.93 4.83; H4 -3.99 -1.05 4.87; H5 -3.04 -2.21 3.91; C6 -3.19 -0.27 3.00; H7 -4.13 -0.52 2.46; O8 -2.11 -0.53 2.13; C9 -3.23 1.23 3.37; H10 -3.42 1.36 4.45; H11 -2.24 1.65 3.14; N12 -4.23 2.06 2.64; C13 -4.04 3.46 3.10; H14 -4.14 3.51 4.20; H15 -4.79 4.11 2.64; H16 -3.05 3.82 2.80; C17 -5.60 1.65 3.03; H18 -5.80 0.63 2.70; H19 -6.32 2.33 2.56; H20 -5.70 1.72 4.13; C21 1.70 4.77 2.44; H22 2.56 5.08 3.04; H23 0.77 5.21 2.84; H24 2.14 5.92 1.36; C25 1.61 3.24 2.31; H26 2.63 2.84 2.18; O27 0.85 3.03 1.09; C28 0.92 2.53 3.47; H29 -0.13 2.85 3.52; H30 1.42 2.85 4.41; N31 0.94 1.03 3.43; C32 2.33 0.53 3.42; H33 2.32 -0.57 3.52; H34 2.91 0.97 4.25; H35 2.82 0.77 2.46; C36 0.29 0.55 4.67; H37 0.86 0.88 5.57; H38 -0.73 0.94 4.74; H39 0.25 -0.55 4.66; Al(s) 0.45 1.59 0.00; Al(s) -2.00 -0.49 0.32; Al(s) 0.75 -1.38 -0.01; Al(s) -4.06 1.84 0.33; Al(s) 1.40 4.59 0.16"}}, "notes": ["Whatever has over nine atoms other than H is in a wider cell than the rest. Each energy is taken against its own cell's clean slab."], "doubts": ["Some of these results are doubtful; see the notes after them."], "notes_on_the_results": {"doubts": ["Cu(dmap)2* is 0.27 eV higher in rev-vdW-DF2 in the lowest pose found with no bond past the usual limit.", "Cu(CH3N(CH3)CH2CH(CH2)O)(dmap)* is 0.13 eV higher in rev-vdW-DF2 in the lowest pose found with no bond past the usual limit."]}, "run_times": ["a search for a fragment's poses with the learned potential PET-MAD (149 atoms): 1,717 s on 16 vCPUs (AMD EPYC).", "a search for a step's saddles with the learned potential PET-MAD, 2 runs (149 atoms): 982 to 2,081 s each on 16 vCPUs (AMD EPYC).", "rev-vdW-DF2 search for a saddle and its ends in our DFT code, with the learned potential PET-MAD choosing the steps, 3 runs (149 atoms): 1,412 to 8,999 s each on 16 vCPUs (AMD EPYC, Intel Xeon).", "rev-vdW-DF2 relaxation of a slab in our DFT code (110 atoms): 31 s on 16 vCPUs (AMD EPYC).", "rev-vdW-DF2 single point on a slab in our DFT code, with a search for lower electronic states, 3 runs (110 to 149 atoms): 31 to 343 s each on 16 vCPUs (AMD EPYC).", "r²SCAN+rVV10 single point on a slab in our DFT code, with a search for lower electronic states, 2 runs (110 to 149 atoms): 165 to 251 s each on 16 vCPUs (AMD EPYC).", "optB88-vdW single point on a slab in our DFT code, with a search for lower electronic states, 2 runs (110 to 149 atoms): 66 to 141 s each on 16 vCPUs (AMD EPYC).", "RPBE single point on a slab in our DFT code, with a search for lower electronic states, 2 runs (110 to 149 atoms): 41 to 77 s each on 16 vCPUs (AMD EPYC).", "searches for saddles and their ends with a learned potential, and not DFT (149 atoms): 25 s on one shared H100.", "rev-vdW-DF2 force constants of an adsorbate by finite differences in our DFT code, 7 runs (149 atoms): 621 to 3,351 s each on 16 vCPUs (AMD EPYC, Intel Xeon)."]}